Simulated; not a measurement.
{"formula": "Sr2MgAu4Ga3", "space_group": "P-4m2", "property": "Mössbauer parameters", "of": {"nucleus": "197Au"}, "method": {"name": "r²SCAN", "program": "dft", "known_error": "Those of linear gold(I) were 11 to 38% too small, and those of square-planar gold(III) up to 1.9 mm/s off, most of all where the measured one is near zero."}, "notes": ["Spin–orbit coupling is left out, which can move the gradients at and beside Au. In our tests it moved some heavy elements' by next to nothing, and Bi's in Bi₂Se₃ by over half.", "The line was fitted to shifts from −1.47 to +2.45 mm/s, so one outside that range may be further off."], "structure": {"cell": {"a": 4.513, "c": 10.739}, "sites": [["Sr", "2g", 0, 0.5, 0.2592], ["Mg", "1a", 0, 0, 0], ["Au", "1c", 0.5, 0.5, 0.5], ["Au", "1d", 0, 0, 0.5], ["Au", "2g", 0, 0.5, 0.8634], ["Ga", "1b", 0.5, 0.5, 0], ["Ga", "2g", 0, 0.5, 0.6239]], "relaxed_in": "r²SCAN", "starting_structure": "a calculated one from the Alexandria database"}, "values": {"sites": {"Au1": {"isomer_shift_mm_per_s": null, "quadrupole_splitting_mm_per_s": 0.65, "Vzz_1e21_V_per_m2": 6.09, "asymmetry": 0, "Vzz_axis": "along c"}, "Au2": {"isomer_shift_mm_per_s": null, "quadrupole_splitting_mm_per_s": 0.64, "Vzz_1e21_V_per_m2": 6.05, "asymmetry": 0, "Vzz_axis": "along c"}, "Au3": {"isomer_shift_mm_per_s": null, "quadrupole_splitting_mm_per_s": 1.83, "Vzz_1e21_V_per_m2": 17.3, "asymmetry": 0.08, "Vzz_axis": "at right angles to c"}}}, "ground_state": {"method": "r²SCAN", "program": "dft", "energy_above_hull_meV_per_atom": 14, "magnetic_order": "none"}, "notes_on_the_results": {"notes": ["The parameters are for atoms at rest. Velocities are for the γ ray of 77.3 keV. The splitting has the sign of eQVzz, for the ground level's tabulated quadrupole moment Q of +547 mb (Stone, IAEA, INDC(NDS)-0833, 2021). A site's number counts its element's sites in the structure's order.", "At Au1 the isomer shift comes out as +3.79 mm/s.", "At Au2 the isomer shift comes out as +3.72 mm/s.", "At Au3 the isomer shift comes out as +5.34 mm/s.", "By Löwdin's projections in the DFT code, Au1's d orbitals hold 9.61 electrons, and dxy + dx²−y² − (dxz + dyz)/2 − dz² is 0.00, with z along the axis of Vzz; Au2's d orbitals hold 9.61 electrons, and dxy + dx²−y² − (dxz + dyz)/2 − dz² is 0.00, with z along the axis of Vzz; Au3's d orbitals hold 9.65 electrons, and dxy + dx²−y² − (dxz + dyz)/2 − dz² is −0.04, with z along the axis of Vzz. These counts move charge from anions to cations, so they compare only between sites with like neighbours, and to about 0.03 electron. A positive imbalance makes Vzz more positive, but uneven p orbitals, which aren't counted, often outweigh it.", "The isomer shift is against a source in Pt, from the density at the nucleus by a straight line that is fitted to the measured shifts of 12 sites. It misses those by nearly a fifth of their range, so the shift isn't given as a value."]}, "run_times": {"this_property": ["r²SCAN single point with electric field gradients (10 atoms, 1,800 k-points): 2.4 min on 4 vCPUs (Intel Xeon).", "r²SCAN single point with electric field gradients on a coarser k-mesh as a check (10 atoms, 800 k-points): 77 s on 4 vCPUs (Intel Xeon).", "r²SCAN single point (10 atoms, 384 k-points): 41 s on 4 vCPUs (AMD EPYC).", "Together these used 17 vCPU-minutes."]}}